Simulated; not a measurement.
{"formula": "Ba2CuGa3Al4", "space_group": "P-4m2", "property": "vacancy", "of": {"defect": "Ga vacancy", "site": ["Ga", "1b", 0.5, 0.5, 0], "charge": 0}, "method": {"name": "r²SCAN supercell, relaxed in a fixed cell", "program": "dft", "known_error": "In 25 pure metals the vacancy's energy was 0.3 eV from the measured one on average and up to 1.1 eV off; no alloy or metallic compound was checked, and of magnetic compounds only two oxides, whose O vacancies were 0.3 and 0.9 eV too high."}, "notes": ["It is in a supercell of 50 atoms that repeats every 10.0 Å.", "In the compound the chemical potential of Ga is at most its element's, and wherever it is lower, the vacancy costs less by as much.", "An element's sites are numbered in the order in which the structure lists them."], "values": {"formation_energy_with_its_atom_put_in_its_element_eV": 1.37, "the_same_with_no_atom_moved_eV": 1.83, "element_as": "α-Ga (space group Cmce)", "change_of_net_moment_muB": 0.0}, "structure": {"cell": {"a": 4.468, "c": 11.08}, "sites": [["Ba", "2g", 0, 0.5, 0.2457], ["Cu", "1a", 0, 0, 0], ["Ga", "1b", 0.5, 0.5, 0], ["Ga", "2g", 0, 0.5, 0.6357], ["Al", "1c", 0.5, 0.5, 0.5], ["Al", "1d", 0, 0, 0.5], ["Al", "2g", 0, 0.5, 0.8824]], "relaxed_in": "r²SCAN", "starting_structure": "a calculated one from the Alexandria database"}, "ground_state": {"method": "r²SCAN", "program": "dft", "energy_above_hull_meV_per_atom": 61, "magnetic_order": "none"}, "notes_on_the_results": {"notes": ["Of the sites that DFT relaxed, the cheapest is Ga1.", "Relaxing moves the nearest atoms: 4 Al by 0.27 Å inwards. The distances that shorten by 0.4 Å or more, to under 3.6 Å, are 4 Al–Al from 4.10 to 3.52 Å.", "A learned potential (PET-OMat) gave DFT its first guesses. It also pushed the atoms around this vacancy to look for other minima, and the lowest that it reached in that way led DFT to the same energy as another starting structure. From the undistorted crystal, DFT reached the same energy. Also relaxed: Ga2, 0.18 eV higher (its largest move is Al's 0.64 Å and its shortest new contact is Al–Ba at 3.47 Å). That comparison is only on the relaxation's coarser k-points."]}, "run_times": {"this_property": ["The learned potential PET-OMat, relaxations of a supercell with a vacancy (49 atoms, 2 defect positions): 54 s on 16 vCPUs (AMD EPYC).", "r²SCAN relaxation in a fixed cell, 6 runs (18 k-points): from 37 s (49 atoms, 6 steps) to 3.0 min (49 atoms, 8 steps) on 16 vCPUs, summing to 10 min.", "r²SCAN single point, 14 runs: from 33 s (49 atoms, 18 k-points) to 6.4 min (49 atoms, 144 k-points) on 16 vCPUs, summing to 28 min.", "r²SCAN single point, 2 runs (10 atoms): 31 s (90 k-points) and 3.5 min (720 k-points) on 4 vCPUs (Intel Xeon).", "Together these used 11 vCPU-hours.", "Its runs, timed or not, include those on the perfect crystal, but not any shared ones behind its element's energy."]}}